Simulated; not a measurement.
{"formula": "Li3Pt2In3", "space_group": "R3m", "property": "electric field gradients and quadrupole couplings", "method": {"name": "r²SCAN", "program": "dft", "known_error": "These runs use's own PAW data, which differ from the ground state's."}, "notes": ["The gradients are for atoms at rest. Vzz is the tensor's principal value of largest size. A coupling is the size of eQVzz/h, for the isotope's tabulated quadrupole moment Q (Stone, IAEA, INDC(NDS)-0833, 2021). A site's number counts its element's sites in the structure's order.", "Spin–orbit coupling is left out, which can move the gradients at and beside Pt and In. In our tests it moved some heavy elements' by next to nothing, and Bi's in Bi₂Se₃ by over half."], "caution": "Some of these results are doubtful; see the notes after them.", "values": {"sites": {"Li1": {"Vzz_1e21_V_per_m2": -0.01}, "Li2": {"Vzz_1e21_V_per_m2": -0.01}, "Li3": {"Vzz_1e21_V_per_m2": 0.01}, "Pt1": {"Vzz_1e21_V_per_m2": 6.26, "asymmetry": 0.0, "Vzz_axis": "along c (along its bonds to In and Li)"}, "Pt2": {"Vzz_1e21_V_per_m2": -3.95, "asymmetry": 0.0, "Vzz_axis": "along c (towards a neighbouring In)"}, "In1": {"Vzz_1e21_V_per_m2": 4.09, "asymmetry": 0.0, "isotope": "115In", "quadrupole_coupling_size_MHz": 76.3, "highest_NQR_line_MHz": 12.7}, "In2": {"Vzz_1e21_V_per_m2": 0.64, "asymmetry": 0.0, "isotope": "115In", "quadrupole_coupling_size_MHz": 12.0, "highest_NQR_line_MHz": 1.99}, "In3": {"Vzz_1e21_V_per_m2": -1.79, "asymmetry": 0.0, "isotope": "115In", "quadrupole_coupling_size_MHz": 33.3, "highest_NQR_line_MHz": 5.56}}}, "structure": {"cell": {"a": 4.565, "c": 22.337}, "sites": [["Li", "3a", 0, 0, 0], ["Li", "3a", 0, 0, 0.1238], ["Li", "3a", 0, 0, 0.4961], ["Pt", "3a", 0, 0, 0.249], ["Pt", "3a", 0, 0, 0.7448], ["In", "3a", 0, 0, 0.3767], ["In", "3a", 0, 0, 0.6209], ["In", "3a", 0, 0, 0.8676]], "relaxed_in": "r²SCAN", "starting_structure": "a calculated one from the Alexandria database"}, "ground_state": {"method": "r²SCAN", "program": "dft", "energy_above_hull_meV_per_atom": 0, "magnetic_order": "none"}, "notes_on_the_results": {"notes": ["At Pt2, a coarser mesh of k-points changes the gradient by 7%.", "By Löwdin's projections in the DFT code, Pt1's d orbitals hold 9.16 electrons, and dxy + dx²−y² − (dxz + dyz)/2 − dz² is −0.06, with z along the axis of Vzz; Pt2's d orbitals hold 9.22 electrons, and dxy + dx²−y² − (dxz + dyz)/2 − dz² is +0.07, with z along the axis of Vzz. These counts move charge from anions to cations, so they compare only between sites with like neighbours, and to about 0.03 electron. A positive imbalance makes Vzz more positive, but uneven p orbitals, which aren't counted, often outweigh it.", "The gradient at Pt1 and Pt2 is what is left of large parts that cancel.", "At Li1, Li2, Li3, In1, In2 and In3, a coarser mesh of k-points may change the gradient by up to a quarter, or by 0.04 × 10²¹ V/m² where it is small.", "We haven't compared a gradient at Pt1 and Pt2 with measurement, so the known error doesn't cover it.", "At Li1 the asymmetry comes out as 0.00, and 7Li's coupling and highest NQR line as 0.0072 and 0.0036 MHz. Only Vzz is given as a value, and it shows only that the gradient is near zero, since in a metal so small a one may be mostly the k-mesh's noise.", "At Li2 the asymmetry comes out as 0.00, and 7Li's coupling and highest NQR line as 0.0078 and 0.0039 MHz. Only Vzz is given as a value, and it shows only that the gradient is near zero, since in a metal so small a one may be mostly the k-mesh's noise.", "At Li3 the asymmetry comes out as 0.00, and 7Li's coupling and highest NQR line as 0.0084 and 0.0042 MHz. Only Vzz is given as a value, and it shows only that the gradient is near zero, since in a metal so small a one may be mostly the k-mesh's noise."]}, "run_times": {"this_property": ["r²SCAN single point with electric field gradients (8 atoms, 2,916 k-points): 85 s on 4 vCPUs (Intel Xeon).", "r²SCAN single point with electric field gradients on a coarser k-mesh as a check (8 atoms, 1,372 k-points): 36 s on 4 vCPUs (Intel Xeon).", "r²SCAN single point (8 atoms, 864 k-points): 37 s on 4 vCPUs (Intel Xeon).", "Together these used 11 vCPU-minutes."]}}